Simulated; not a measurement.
{"formula": "BaMg6In4", "space_group": "P-6m2", "property": "plasma frequency and Fermi velocity", "method": {"name": "r²SCAN", "program": "The DFT code and BoltzTraP2 26.3.1", "known_error": "In our tests on 28 metals, its plasma frequencies missed the measured ones by 13% in the median and were mostly too high, most of all in the magnets Fe and FeSn, at 1.7 and 2.6 times the measured."}, "notes": ["BoltzTraP2 interpolated the bands from 176 irreducible k-points. The sums over the Fermi surface are at 300 K, without spin–orbit coupling. The plasma frequency is Drude's, unscreened. All electrons are taken to have one mean free path λ, which isn't calculated. Correlations that make electrons heavier are left out."], "values": {"plasma_frequency_eV": 3.72, "rms_fermi_velocity_1e5_m_per_s": 6.91, "resistivity_times_mean_free_path_1e-16_ohm_m2": 25.5, "lowest_plasma_frequency_eV": 3.52, "highest_plasma_frequency_eV": 4.1, "resistivity_times_mean_free_path_along_best_axis_1e-16_ohm_m2": 20.9, "resistivity_times_mean_free_path_along_worst_axis_1e-16_ohm_m2": 28.7}, "structure": {"cell": {"a": 8.349, "c": 4.705}, "sites": [["Ba", "1a", 0, 0, 0], ["Mg", "3j", 0.5338, 0.4662, 0], ["Mg", "3k", 0.2079, 0.7921, 0.5], ["In", "1c", "1/3", "2/3", 0], ["In", "3k", 0.7975, 0.2025, 0.5]], "relaxed_in": "r²SCAN", "starting_structure": "a calculated one from the Alexandria database"}, "ground_state": {"method": "r²SCAN", "program": "dft", "energy_above_hull_meV_per_atom": 9, "magnetic_order": "none"}, "notes_on_the_results": {"notes": ["The plasma frequency is 3.52 eV in the ab plane and 4.10 along c, with a root mean square of 3.72. On their own k-mesh, these sums have 0.29 states per eV and atom at the Fermi level.", "The resistivity times λ is 28.7 × 10⁻¹⁶ Ω m² in the ab plane and 20.9 along c, with a harmonic mean of 25.5."]}, "run_times": {"this_property": ["r²SCAN single point with band energies (11 atoms, 225 k-points, bands at 42 k-points): 25 s on 4 vCPUs (AMD EPYC).", "r²SCAN single point with band energies, 4 runs (11 atoms, 225 k-points): from 13 s (bands at 80 k-points) to 27 s (bands at 320 k-points) on 16 vCPUs (AMD EPYC), summing to 76 s.", "BoltzTraP2, band interpolation and Boltzmann transport, 3 runs (11 atoms, 7 bands): from 4 s (42 irreducible k-points) to 6 s (176 irreducible k-points) on 4 vCPUs (Intel Xeon), summing to 16 s.", "Together these used 23 vCPU-minutes."]}}